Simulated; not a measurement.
{"step": "Ti(CH3CH(CH3)O)3(CH3C(CH3)O)* → Ti(CH3CH(CH3)O)3* + CH3C(CH3)O*", "face": "γ-TiAl(110)", "about": "Part of a network of reactions for the thermal atomic layer deposition of TiAl on itself. The slab was cut from the crystal at rev-vdW-DF2's lattice (a = 2.808, c = 4.064 Å), and is 8.4 Å thick, with its lowest 57% of atoms held and Al outermost. Its indices are those of the usual four-atom cell, whose a is √2 times that one. In rev-vdW-DF2 it had the lowest surface energy, by only 1 to 3%, of 8 endings of 5 low-index faces that aren't polar, each in its smallest cell, at chemical potentials midway between those of the film's equilibria with its two neighbouring solids. In rev-vdW-DF2's tests of this slab with Cl, CO and an adatom, a finer k-mesh than the energies' moved an energy of adsorption by up to 0.02 eV (1.3%), a wider cell (where the site was the same) by 0.02 eV (1.4%), and more held layers by 0.09 eV (6.0%), where the percentages are of those energies' mean size. The film is taken to be this form of the crystal, though it may grow in another, or be amorphous. The clean slab has no moment in rev-vdW-DF2, but r²SCAN+rVV10 has a magnetic state that is 5 meV an atom lower, which isn't used.", "method": "Plane-wave PAW DFT in our DFT code. rev-vdW-DF2 made the structures and vibrations, from starts that learned potentials proposed, and r²SCAN+rVV10, optB88-vdW and RPBE are single points on those structures. optB88-vdW is close kin to rev-vdW-DF2, so their agreement shows little, and RPBE has no dispersion, so it binds large fragments too weakly. A star marks what is adsorbed. Each fragment is alone in its cell on a clean face, where a film that grows is crowded and rough. Energies are electronic, with no zero-point energy unless they say so. The slab is Al64Ti48, with its lowest 64 atoms held, in a cell of 1.83 nm² by 27.5 Å, with a dipole correction. Its k-mesh is 2×2 shifted for structures and 2×2 shifted for energies, which are extrapolated from a Gaussian smearing of 0.2 eV. Each energy had a search for lower electronic states. rev-vdW-DF2's also tested for a magnet, and the other methods have spin only where it found one. Wavenumbers are with the slab held still, so by the reduced mass the stretch of a bond to one of its atoms is too low, by up to about half where that atom is much the lighter. Reactants and products are each at their lowest found, and apart, from runs that aren't among those timed here. Atoms count as bonded within 1.22 times the sum of their covalent radii plus 0.1 Å, and hollows of different stacking aren't told apart.", "search": "The learned potential PET-MAD began 18 scans and 40 guesses with the bonds half made, and refined the lowest, which it also tried at 24 other places. Another learned potential climbed from 32 copies of the lowest tops. DFT tried 4 of the lowest paths, and a lower one may exist. Moves between sites and conformers are taken to be faster than the step. One calculator jumped between all these structures, which is the likely cause of any warning on its trajectory's energy.", "known_errors": ["Against 15 barriers of small molecules on Ru, Rh, Ir and NiAl, derived from measurements (three are those of functionals that match molecular beams, one of them RPBE), the mean absolute error was 0.41 eV (46% of the mean size) in rev-vdW-DF2, 0.50 (55%) in r²SCAN+rVV10, 0.35 (39%) in optB88-vdW and 0.16 (18%) in RPBE. On average rev-vdW-DF2 put the 7 from the gas 0.56 eV (77%) too low, the 5 splittings on the surface 0.29 eV (31%) too low and the 3 recombinations 0.28 eV (22%) too high. In rev-vdW-DF2, 29 differences between them of over 0.2 eV (0.87 on average) were 58% off, and 86% had the right sign. So rev-vdW-DF2 missed our pass mark (0.2 eV and 25%, with differences under 50% off and 85% right in sign). RPBE met it. Trends between faces are barely tested. No measured case had a halogen, a precursor or a large ligand, or was on Mo or a silicide.", "In all 26 whole reactions that were checked against tabulated enthalpies (of metal halides, carbonyls and RuO₄), all four methods put the way from the gaseous precursor to the film too far uphill, by a mean 1.6 to 1.9 eV a molecule (47% to 57% of the mean size). Their spread doesn't show this error, and how it's shared among the steps is unknown.", "A random 162 steps were searched again on PET-MAD alone, about three times as hard and from another seed. In rev-vdW-DF2 its top was over 0.1 eV lower (about 14% of a typical barrier) in 24, and that much higher in 11. Only 10 of the lower ones were converged saddles that lead to the products, and those were at most 0.5 eV lower.", "As a test of the program alone, VASP made r²SCAN+rVV10 single points on the same structures for 1099 steps of smaller fragments without spin. Its barriers differed from our DFT code's by a mean 0.004 eV (0.6% of their mean size), and by at most 0.03."], "outcome": "The top is a saddle that was converged on DFT's forces, with a negative curvature along its mode. DFT relaxations from its two sides gave the structures before and after it. Those could stop at 0.05 eV/Å, so either may be a shelf and no true minimum.", "top_above_the_reactants_eV": {"rev-vdW-DF2": 1.08, "r²SCAN+rVV10": 1.19, "optB88-vdW": 1.09, "RPBE": 0.93, "range": "0.26 eV, 24% of their mean size (0.11 eV without RPBE)"}, "reaction_energy_eV": {"rev-vdW-DF2": 0.07, "r²SCAN+rVV10": 0.16, "optB88-vdW": 0.13, "RPBE": -0.26, "range": "0.42 eV, 271% of their mean size (0.09 eV without RPBE)", "signs": "differ, but only by RPBE's"}, "rates": {"about": "By transition-state theory, at kT/h over the highest in free energy of the top and the two sides, with no tunnelling, diffusion or count of equivalent paths. Where two fragments meet, a constant is per site, and is to be multiplied by both coverages. The adsorbate's atoms vibrate harmonically on a rigid slab, with imaginary modes and those under 50 cm⁻¹ raised to that, which understates the entropy of what is loosely bound.", "°C": [200, 300, 400], "forward": {"rev-vdW-DF2_zero_point_change_to_the_top_eV": -0.03, "rev-vdW-DF2_prefactor_over_the_top_at_300_°C_per_s": "2.5e+13", "log10_rate_constant_per_s": {"rev-vdW-DF2": [2.1, 4.1, 5.5], "r²SCAN+rVV10": [0.9, 3.2, 4.7], "optB88-vdW": [2.1, 4.1, 5.5], "RPBE": [3.8, 5.5, 6.7], "range": [2.9, 2.3, 2.0], "range_without_RPBE": [1.2, 0.9, 0.8]}}, "backward": {"rev-vdW-DF2_zero_point_change_to_the_top_eV": 0.01, "rev-vdW-DF2_prefactor_over_the_top_at_300_°C_per_s": "2.4e+11", "log10_rate_constant_per_s": {"rev-vdW-DF2": [0.4, 2.3, 3.7], "r²SCAN+rVV10": [0.3, 2.2, 3.6], "optB88-vdW": [1.1, 2.9, 4.1], "RPBE": [-1.4, 0.8, 2.4], "range": [2.5, 2.1, 1.7], "range_without_RPBE": [0.8, 0.7, 0.5]}}}, "in_rev-vdW-DF2": {"apart": {"Ti(CH3CH(CH3)O)3(CH3C(CH3)O)*": "Ti to 4 Al and 1 Ti; O to 1 Al (×4); C to 1 Al", "Ti(CH3CH(CH3)O)3*": "Ti to 4 Al and 1 Ti; O to 1 Al (×2)", "CH3C(CH3)O*": "C to 1 Al; O to 1 Al and 2 Ti"}, "along_the_path": {"before": {"eV_against_the_top_on_the_structures_mesh": -1.09, "parting_Ti1–O44_Å": 2.02, "bonded": "Ti to 4 Al and 1 Ti; O to 1 Al (×4); C to 1 Al"}, "top": {"eV_against_the_top_on_the_structures_mesh": 0.0, "parting_Ti1–O44_Å": 3.89, "bonded": "Ti to 4 Al and 1 Ti; O to 1 Al (×4); C to 1 Al"}, "after": {"eV_against_the_top_on_the_structures_mesh": -0.1, "parting_Ti1–O44_Å": 4.22, "bonded": "Ti to 4 Al and 1 Ti; O to 1 Al (×3); C to 1 Al; O to 1 Al and 1 Ti"}}, "at_the_top": {"bonds_to_the_slab_Å": {"Ti1–Ti(s)": [2.7], "Ti1–Al(s)": [2.75, 2.84, 2.88, 3.08], "O12–Al(s)": [1.91], "O23–Al(s)": [1.9], "O34–Al(s)": [1.95], "C39–Al(s)": [2.02], "O44–Al(s)": [1.78]}, "own_bonds_Å": {"C2–C6": 1.52, "C6–C8": 1.52, "Ti1–O12": 2.02, "C6–O12": 1.46, "C13–C17": 1.52, "C17–C19": 1.52, "Ti1–O23": 1.96, "C17–O23": 1.46, "C24–C28": 1.52, "C28–C30": 1.52, "Ti1–O34": 1.98, "C28–O34": 1.46, "C35–C39": 1.52, "C39–C40": 1.52, "C39–O44": 1.47}, "bader_charge_e": -2.73, "bader_charges_e": {"Ti1": 1.24, "C2": 0.01, "C6": 0.46, "C8": 0.02, "O12": -1.3, "C13": 0.02, "C17": 0.46, "C19": 0.01, "O23": -1.3, "C24": 0.02, "C28": 0.45, "C30": 0.01, "O34": -1.31, "C35": 0.0, "C39": -0.14, "C40": 0.02, "O44": -1.31}, "work_function_eV": {"clean": 4.27, "with_it": 3.35}, "d_band_centre_of_the_bonded_atoms_when_clean_eV": 1.13, "largest_move_of_a_slab_atom_Å": 0.27, "wavenumbers_cm-1": "55i 48 58 65 69 76 79 82 110 116 120 128 133 144 149 160 170 171 198 201 213 217 222 231 239 240 247 267 271 276 292 297 310 323 327 396 399 403 411 427 474 485 494 504 524 553 564 784 802 809 814 895 898 900 901 902 906 908 911 913 915 918 968 1065 1080 1082 1087 1119 1124 1126 1132 1143 1148 1148 1150 1302 1313 1317 1318 1321 1325 1328 1341 1347 1350 1351 1363 1365 1367 1404 1414 1418 1420 1422 1424 1426 1427 1430 1431 1438 1441 1442 1444 1449 1458 2865 2876 2899 2899 2918 2925 2930 2931 2936 2938 2939 2949 2954 2977 2991 2999 3000 3001 3002 3003 3005 3008 3011 3015 3018 3022 3026", "structure_Å": "Ti1 0.00 0.00 1.51; C2 -4.02 -0.74 3.14; H3 -4.46 -1.20 2.25; H4 -4.33 0.32 3.18; H5 -4.43 -1.25 4.03; C6 -2.51 -0.85 3.15; H7 -2.22 -1.92 3.07; C8 -1.92 -0.24 4.41; H9 -2.23 0.81 4.51; H10 -2.27 -0.80 5.29; H11 -0.82 -0.28 4.41; O12 -1.95 -0.18 1.98; C13 2.18 -2.54 3.29; H14 2.66 -3.17 2.53; H15 2.57 -1.52 3.17; H16 2.48 -2.92 4.28; C17 0.67 -2.56 3.17; H18 0.24 -1.97 4.00; C19 0.09 -3.97 3.21; H20 0.33 -4.44 4.18; H21 -1.01 -3.95 3.10; H22 0.50 -4.59 2.41; O23 0.26 -1.89 1.93; C24 1.41 1.54 4.32; H25 0.33 1.73 4.18; H26 1.76 2.21 5.12; H27 1.55 0.50 4.66; C28 2.18 1.81 3.05; H29 2.00 2.85 2.72; C30 3.67 1.57 3.23; H31 3.87 0.53 3.54; H32 4.06 2.25 4.01; H33 4.22 1.77 2.30; O34 1.68 0.96 1.98; C35 -1.96 3.13 2.80; H36 -2.94 3.38 3.23; H37 -1.25 2.98 3.64; H38 -2.08 2.17 2.27; C39 -1.48 4.24 1.89; C40 -1.26 5.50 2.70; H41 -2.20 5.80 3.20; H42 -0.93 6.34 2.07; H43 -0.49 5.33 3.48; O44 -0.19 3.88 1.27; Ti(s) -0.10 0.16 -1.18; Al(s) -0.09 -2.38 0.13; Al(s) -2.44 -0.55 0.16; Al(s) 0.05 2.67 -0.02; Al(s) 2.28 1.10 0.13; Al(s) -2.51 4.40 0.16"}}, "notes": ["Whatever has over nine atoms other than H is in a wider cell than the rest. Each energy is taken against its own cell's clean slab."], "run_times": ["a search for a fragment's poses with the learned potential PET-MAD (156 atoms): 1,640 s on 16 vCPUs (AMD EPYC).", "a search for a step's saddles with the learned potential PET-MAD (156 atoms): 1,294 s on 16 vCPUs (AMD EPYC).", "rev-vdW-DF2 search for a saddle and its ends in our DFT code, with the learned potential PET-MAD choosing the steps, 2 runs (156 atoms): 1,067 to 4,438 s each on 16 vCPUs (AMD EPYC, Intel Xeon).", "rev-vdW-DF2 relaxation of a slab in our DFT code (112 atoms): 58 s on 16 vCPUs (AMD EPYC).", "rev-vdW-DF2 single point on a slab in our DFT code, with a search for lower electronic states, 3 runs (112 to 156 atoms): 32 to 500 s each on 16 vCPUs (AMD EPYC).", "r²SCAN+rVV10 single point on a slab in our DFT code, with a search for lower electronic states, 2 runs (112 to 156 atoms): 96 to 229 s each on 16 vCPUs (AMD EPYC, Intel Xeon).", "optB88-vdW single point on a slab in our DFT code, with a search for lower electronic states, 2 runs (112 to 156 atoms): 53 to 92 s each on 16 vCPUs (AMD EPYC, Intel Xeon).", "RPBE single point on a slab in our DFT code, with a search for lower electronic states, 2 runs (112 to 156 atoms): 35 to 60 s each on 16 vCPUs (AMD EPYC, Intel Xeon).", "searches for saddles and their ends with a learned potential, and not DFT (156 atoms): 14 s on one shared H100.", "rev-vdW-DF2 force constants of an adsorbate by finite differences in our DFT code, 8 runs (156 atoms): 1,012 to 2,135 s each on 16 vCPUs (AMD EPYC, Intel Xeon)."]}